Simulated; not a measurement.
{"stack_from_the_bottom_up": "RuAl(110) | 7 atomic planes of N-terminated rock-salt TaN(111) | RuAl(110)", "subject": "The electrical resistance and the adhesion of a thin crystalline layer between two conductors, as at the floor of a via in a chip's wiring.", "series": ["Conductors on both sides of 7 atomic planes of N-terminated rock-salt TaN(111) (what changes is the conductor, and with it the match of the lattices)", "Liners between two crystals of RuAl(110) (what changes is the liner, which is one sheet, a film of about 1 nm, or a few such films)"], "method": {"structure": "Plane-wave PAW r²SCAN in our DFT code, at 0 K, with a smooth cutoff centred on 510 eV and no spin–orbit coupling. The slab has 244 atoms and 101 Å², with vacuum beyond it and a dipole correction. Its crystals share one plane lattice, at which each bulk was relaxed along the normal. Each lead's outer planes keep that bulk's spacing, and the upper ones move as one block. The rest was relaxed with 8 k-points in the plane and 0.2 eV of Gaussian smearing, without spin.", "search": "The search had two stages. In the first, the learned potentials PET-MAD-XS and PET-MAD tried 360 relaxations and short anneals. Those varied each crystal's translation and twin, and the number of each lead's atoms at its face (by whole formula units), which come from or go to its bulk. They kept only unmixed forms whose crystals stayed near their sites beneath their outermost atoms, of which r²SCAN relaxed 7. But this face of TaN can rebuild, so in the second stage it relaxed 13 starts that were made by a fixed rule. Under a perfect face of the conductor, one Ta atom of the outer plane, or about a third, two thirds or all of them, were lifted 1.9 Å, through the N plane. In another start that N plane was slipped sideways. Each was done at both of the film's faces. One more Ta was lifted in the first stage's lowest form, and in the second's for as long as that gained. A face that then had several out was tried with one fewer and with none. A slip that ended low was tried with the first stage's other counts of atoms too. On the relaxations' k-points the second stage's lowest ended 0.17 J/m² (10% of the least work that is given) under the first's, and the lowest on finer k-points is given. Each of those starts had one translation and twin, so a lower form may well exist, and no barrier to rebuilding was calculated. The quoted tests of the search, the relaxed depth and the occupations don't cover a rebuilt form such as this one. The faces' cuts, their orientation and the repeat were chosen, and no deeper mixing or reaction was tried.", "resistance": "Landauer transmission at zero bias between two semi-infinite perfect crystals, from plane-wave PAW DFT in our DFT code, in r²SCAN, PBEsol and LAK (the meta-GGA of Lebeda, Aschebrock and Kümmel), all on one structure. The junction's potential comes from a slab of 404 atoms, with about 15 Å or more of each crystal, k-points that span 38 Å or more, a Gaussian smearing of 0.1 eV and no search for lower electronic states. Each crystal's potential comes from a bulk run of its own. The plane waves fade out smoothly around 510 eV in r²SCAN, 480 eV in PBEsol and 570 eV in LAK. The conductance per area, G, is averaged over the electrons' energies at 300 K, with the atoms at rest, and is summed over 833 inequivalent k-points in r²SCAN, which the program refined. With G₁ and G₂ the perfect crystals' ballistic conductances, the specific resistance is 1/G − (1/G₁ + 1/G₂)/2, a formula that takes the arriving electrons' directions to be randomised. 1 fΩ m² is 10⁻¹⁵ Ω m².", "adhesion": "The work of adhesion parts two materials. A bare lead is left with a perfect, pure face, for which any atoms come from or go to its bulk, and a film stays on its other side. The film's lower face was relaxed bare both from its form in the stack and with its outer three planes put back on their sites. The first ended 1.45 J/m² (86% of that work) higher, and the second is used. The film's upper face was relaxed bare both from its form in the stack and with its outer three planes put back on their sites. The first ended 0.48 J/m² (28% of that work) higher, and the second is used. Each half keeps the stack's plane lattice, and was shaken and relaxed by r²SCAN, with no search for reconstructions. The energies are single points with 20 k-points and 0.15 eV of smearing, extrapolated to none, each with a search for lower electronic states, which tries other magnetic orders in r²SCAN only. PBEsol and RPBE use r²SCAN's structures, scaled evenly to their own mean volume of the two leads."}, "checks_and_errors": {"resistance": "This method missed its lab check. On sharp joins of 27 pairs of elemental metals, the main method differed from the resistances measured in cold, mostly sputtered multilayers by a factor of 1.8 on average, with 16 too high, and several off by over threefold. A magnet counted by a quarter of the sum of its two spins' resistances. Without the 4 pairs that mix most in those samples the mean factor was 1.6. Where two pairs' measurements differ by over 75%, it ordered them rightly 83% of the time. Through a layer of h-BN it was many orders of magnitude under the one measurement, whose transferred sheet may not have been in clean contact. We found no usable measurement for a conducting liner, a residue or a compound's join. As a second code, SIESTA with TBtrans repeated 88 of our smaller junctions in PBEsol, on the same structures and by the same formula. Of those, 53 had a liner or residue, and 81 were drawn at random. It gave no result on 2 more. It hadn't finished 2 more. Our DFT code's whole resistance differed from SIESTA's by a median 1.9%, and by at most 17%.", "adhesion": "Works of adhesion missed our lab check, on 12 similar pairs, nearly all with Cu. Clean cells at 0 K differed from the measurements, most of which were made hot, by 99% of their size on average (10 too high).", "our_tests_of_these_stacks": "In 12 stacks, longer leads with refined k-points moved the resistance by under 4%, but by 9% through graphene. In eight, denser k-points moved the work by under 1%. Relaxing 4 Å more of each lead moved the work by up to 3%, and the resistance by up to 4% in six joins and by 5, 9 and 21% through three crystalline films. In 11 such stacks drawn at random, a search of twice the effort from another seed found a form over 0.01 J/m² lower once, by 0.08 J/m². The match matters more: Mo(001) | TiN(001) | Mo(001) had about three times the resistance and twice the adhesion with Mo[100] along TiN[110], atom for atom, as with their cube axes aligned, at 8:9 cells. ", "limits": "The film has no vacancies or grain boundaries, and its atoms are at rest, so it lacks a real film's own resistivity, and its resistance needn't rise with its thickness. A real liner is often amorphous, off its formula or oxidised. A small repeat has no widely spaced misfit dislocations, and fixes the crystals' orientation and strain. Against most of our conductors the main method rebuilds this face of TaN, which can raise the resistance severalfold or more, while PBEsol often prefers it whole. A real interface needn't reach its lowest form, so the values are only a rough guide to one."}, "layers_in_r²SCAN": {"lower RuAl": {"crystal": "CsCl type", "surface_cells": 8, "principal_strains_in_the_plane_percent": [1.4, -1.4], "strain_along_the_normal_percent": -0.1}, "TaN": {"crystal": "rock salt", "surface_cells": 12, "principal_strains_in_the_plane_percent": [3.0, -2.7], "height_from_its_lowest_atom_to_its_highest_A": 9.14, "mean_and_largest_distance_of_an_atom_from_its_crystal's_site_A": [0.59, 2.08], "least_angle_between_its_closest_rows_of_metal_atoms_and_those_of_the_crystal_below_deg": 7}, "upper RuAl": {"crystal": "CsCl type", "surface_cells": 8, "principal_strains_in_the_plane_percent": [1.4, -1.4], "strain_along_the_normal_percent": -0.1, "least_angle_between_its_closest_rows_of_metal_atoms_and_those_of_the_crystal_below_deg": 7}, "atoms_added_to_the_lower_and_the_upper_lead's_perfect_face": [0, 0]}, "resistance": {"by_method": {"r²SCAN": {"specific_resistance_fOhm_m2": 28.5, "conductance_per_fOhm_m2": 0.03422, "perfect_crystal's_ballistic_conductance_per_fOhm_m2": 1.36, "percent_of_channels_reflected": 97.5, "program's_estimate_of_the_k_sum's_error_in_the_conductance_percent": 1.0}, "PBEsol": {"specific_resistance_fOhm_m2": 23.8, "conductance_per_fOhm_m2": 0.04078, "perfect_crystal's_ballistic_conductance_per_fOhm_m2": 1.36, "percent_of_channels_reflected": 97.0, "program's_estimate_of_the_k_sum's_error_in_the_conductance_percent": 1.0}, "LAK": {"specific_resistance_fOhm_m2": 34.4, "conductance_per_fOhm_m2": 0.02844, "perfect_crystal's_ballistic_conductance_per_fOhm_m2": 1.35, "percent_of_channels_reflected": 97.9, "program's_estimate_of_the_k_sum's_error_in_the_conductance_percent": 1.0}}, "range_across_methods_as_percent_of_their_mean": 36.8, "what_it_adds_to_a_via_of_10_by_10_nm_in_r²SCAN_ohm": 285}, "adhesion": {"lower RuAl | TaN": {"work_of_adhesion_J_m2": {"r²SCAN": 1.68, "PBEsol": 1.29, "RPBE": 1.2}, "work_functions_of_the_parted_faces_in_r²SCAN_eV": {"lower half": 4.81, "upper half": 5.41}}, "TaN | upper RuAl": {"work_of_adhesion_J_m2": {"r²SCAN": 1.72, "PBEsol": 1.27, "RPBE": 1.23}, "work_functions_of_the_parted_faces_in_r²SCAN_eV": {"lower half": 5.58, "upper half": 4.81}}}, "other_low_forms": [{"r²SCAN_energy_over_the_given_form_J_m2": 0.023, "r²SCAN_specific_resistance_fOhm_m2": 36.6, "notes": ["At the TaN's face with the lower RuAl, 8 of the outer plane's 12 Ta atoms in a repeat lie 1.9 to 2.0 Å out from their sites, beyond the outer N plane's mean height.", "At the TaN's face with the upper RuAl, 7 of the outer plane's 12 Ta atoms in a repeat lie 1.8 to 2.1 Å out from their sites, beyond the outer N plane's mean height."]}, {"r²SCAN_energy_over_the_given_form_J_m2": 0.167, "PBEsol_single_point_energy_over_the_given_form_J_m2": -1.371, "RPBE_single_point_energy_over_the_given_form_J_m2": 0.651, "r²SCAN_specific_resistance_fOhm_m2": 4.88, "notes": ["It's the lowest relaxed form whose crystals are whole, and rebuilt ones that aren't listed may lie under it."]}], "with_copper_for_comparison": {"Cu(111) | 7 atomic planes of N-terminated rock-salt TaN(111) | Cu(111)": {"specific_resistance_fOhm_m2": {"r²SCAN": 22.6, "PBEsol": 15.2, "LAK": 30.4}, "least_work_of_adhesion_J_m2": {"r²SCAN": 1.38, "PBEsol": 1.23, "RPBE": 0.7}, "notes": ["Its TaN's face is rebuilt, and its lowest whole form has 5.77 fΩ m² in r²SCAN.", "In r²SCAN a form that is only 0.026 J/m² higher has 0.23 times this resistance, so the value hangs on which of them forms.", "In r²SCAN its transmission changes by a factor of 1.6 within 0.1 eV of the Fermi level, so its resistance may be sensitive to the smearing and the functional."]}}, "bonds_and_charges_in_r²SCAN": {"lower RuAl | TaN": {"their_ranges_of_heights_A": [0.28, 1.18], "pairs_of_the_two_materials": {"Al-N": {"shortest_A": 3.08}, "Al-Ta": {"shortest_A": 2.94, "within_3.19_A": {"per_nm2": 7.9, "mean_A": 3.04}}, "Ru-N": {"shortest_A": 3.3}, "Ru-Ta": {"shortest_A": 2.48, "within_3.48_A": {"per_nm2": 15.9, "mean_A": 2.82}}}, "atoms_at_the_interface": {"lower RuAl": {"Al": {"atoms": 8, "mean_bader_charge_e": 1.87, "mean_hirshfeld_moment_muB": 0.0}, "Ru": {"atoms": 8, "mean_bader_charge_e": -2.11, "mean_hirshfeld_moment_muB": 0.0}}, "TaN": {"N": {"atoms": 12, "mean_bader_charge_e": -1.58, "mean_hirshfeld_moment_muB": 0.0}, "Ta": {"atoms": 8, "mean_bader_charge_e": 2.05, "mean_hirshfeld_moment_muB": 0.0}}}}, "TaN | upper RuAl": {"their_ranges_of_heights_A": [1.17, 0.52], "pairs_of_the_two_materials": {"N-Al": {"shortest_A": 3.12}, "N-Ru": {"shortest_A": 2.35, "within_2.59_A": {"per_nm2": 1.0, "mean_A": 2.35}}, "Ta-Al": {"shortest_A": 2.84, "within_3.19_A": {"per_nm2": 8.9, "mean_A": 3.01}}, "Ta-Ru": {"shortest_A": 2.46, "within_3.48_A": {"per_nm2": 15.9, "mean_A": 2.8}}}, "atoms_at_the_interface": {"TaN": {"Ta": {"atoms": 8, "mean_bader_charge_e": 2.03, "mean_hirshfeld_moment_muB": 0.0}, "N": {"atoms": 12, "mean_bader_charge_e": -1.58, "mean_hirshfeld_moment_muB": 0.0}}, "upper RuAl": {"Ru": {"atoms": 8, "mean_bader_charge_e": -2.01, "mean_hirshfeld_moment_muB": 0.0}, "Al": {"atoms": 8, "mean_bader_charge_e": 1.87, "mean_hirshfeld_moment_muB": 0.0}}}}, "the leads' deeper relaxed planes": {"lower RuAl": {"Al": {"atoms": 16, "mean_bader_charge_e": 2.1, "mean_hirshfeld_moment_muB": 0.0}, "Ru": {"atoms": 16, "mean_bader_charge_e": -2.2, "mean_hirshfeld_moment_muB": 0.02}}, "upper RuAl": {"Ru": {"atoms": 16, "mean_bader_charge_e": -2.22, "mean_hirshfeld_moment_muB": 0.02}, "Al": {"atoms": 16, "mean_bader_charge_e": 2.1, "mean_hirshfeld_moment_muB": 0.0}}}, "net_bader_charge_e_per_nm2": {"lower RuAl": -3.4, "TaN": 6.6, "upper RuAl": -3.2}}, "notes": ["In r²SCAN a form that is only 0.023 J/m² higher has 1.29 times this resistance, so the value hangs on which of them forms.", "At the TaN's face with the lower RuAl, 8 of the outer plane's 12 Ta atoms in a repeat lie 1.9 to 2.0 Å out from their sites, beyond the outer N plane's mean height. So that face is N-terminated only as it was cut. Beneath that N plane, one level of the TaN is crossed by only 12 Ta–N bonds under 2.6 Å, for the crystal's 36.", "At the TaN's face with the upper RuAl, 8 of the outer plane's 12 Ta atoms in a repeat lie 1.9 to 2.0 Å out from their sites, beyond the outer N plane's mean height. So that face is N-terminated only as it was cut. Beneath that N plane, one level of the TaN is crossed by only 12 Ta–N bonds under 2.6 Å, for the crystal's 36.", "In single points by PBEsol, a form with whole crystals is lower.", "The TaN is partly rebuilt, with its atoms 0.6 Å from its crystal's sites on average, and up to 2.1 Å.", "Its work is counted to the lower of two forms of the bare TaN, rebuilt or as cut, and so needn't be that of a quick cleavage. No cut within the TaN was tried, though one through its thinned Ta plane may well be weaker.", "The TaN's first layer, whose spacing and charges are given, takes in any Ta that lies as far out as some of its N.", "r²SCAN found moments of up to 0.3 μB in the stack, 0.4 μB in the lower half of cut 1, 0.3 μB in the upper half of cut 1, 0.3 μB in the lower half of cut 2 and 0.4 μB in the upper half of cut 2, counting the slab's far faces. The other methods' single points lost them, so those moments may be an artefact of r²SCAN."], "structure": {"about": "The relaxed slab. Its first 32 atoms and its next 32 are perfect crystal, which the lower and the upper lead continue.", "cell_A": [[6.05, 0.0, 0.0], [0.0, 16.6345, 0.0], [0.0, 0.0, 41.0]], "atoms_A": [["Al", 3.025, 13.723, 7.107], ["Al", 3.025, 1.248, 7.107], ["Al", 3.025, 5.406, 7.107], ["Al", 3.025, 9.565, 7.107], ["Al", 0.0, 13.723, 7.107], ["Al", 0.0, 1.248, 7.107], ["Al", 0.0, 5.406, 7.107], ["Al", 0.0, 9.565, 7.107], ["Ru", 1.512, 11.644, 7.107], ["Ru", 1.512, 15.803, 7.107], ["Ru", 1.512, 3.327, 7.107], ["Ru", 1.512, 7.486, 7.107], ["Ru", 4.537, 11.644, 7.107], ["Ru", 4.537, 15.803, 7.107], ["Ru", 4.537, 3.327, 7.107], ["Ru", 4.537, 7.486, 7.107], ["Al", 3.025, 11.644, 5.001], ["Al", 3.025, 15.803, 5.001], ["Al", 3.025, 3.327, 5.001], ["Al", 3.025, 7.486, 5.001], ["Al", 0.0, 11.644, 5.001], ["Al", 0.0, 15.803, 5.001], ["Al", 0.0, 3.327, 5.001], ["Al", 0.0, 7.486, 5.001], ["Ru", 1.512, 9.565, 5.001], ["Ru", 1.512, 13.723, 5.001], ["Ru", 1.512, 1.248, 5.001], ["Ru", 1.512, 5.406, 5.001], ["Ru", 4.537, 9.565, 5.001], ["Ru", 4.537, 13.723, 5.001], ["Ru", 4.537, 1.248, 5.001], ["Ru", 4.537, 5.406, 5.001], ["Ru", 4.647, 10.847, 33.455], ["Ru", 4.647, 15.006, 33.455], ["Ru", 4.647, 2.53, 33.455], ["Ru", 4.647, 6.689, 33.455], ["Ru", 1.623, 10.847, 33.455], ["Ru", 1.623, 15.006, 33.455], ["Ru", 1.623, 2.53, 33.455], ["Ru", 1.623, 6.689, 33.455], ["Al", 0.11, 12.927, 33.455], ["Al", 0.11, 0.45, 33.455], ["Al", 0.11, 4.609, 33.455], ["Al", 0.11, 8.768, 33.455], ["Al", 3.135, 12.927, 33.455], ["Al", 3.135, 0.45, 33.455], ["Al", 3.135, 4.609, 33.455], ["Al", 3.135, 8.768, 33.455], ["Ru", 4.647, 12.927, 35.561], ["Ru", 4.647, 0.45, 35.561], ["Ru", 4.647, 4.609, 35.561], ["Ru", 4.647, 8.768, 35.561], ["Ru", 1.623, 12.927, 35.561], ["Ru", 1.623, 0.45, 35.561], ["Ru", 1.623, 4.609, 35.561], ["Ru", 1.623, 8.768, 35.561], ["Al", 0.11, 15.006, 35.561], ["Al", 0.11, 2.53, 35.561], ["Al", 0.11, 6.689, 35.561], ["Al", 0.11, 10.847, 35.561], ["Al", 3.135, 15.006, 35.561], ["Al", 3.135, 2.53, 35.561], ["Al", 3.135, 6.689, 35.561], ["Al", 3.135, 10.847, 35.561], ["N", 0.912, 0.655, 16.828], ["N", 3.929, 0.66, 16.813], ["N", 5.354, 14.625, 16.921], ["N", 2.356, 14.646, 16.901], ["N", 3.827, 11.804, 16.328], ["N", 0.812, 11.803, 16.318], ["N", 2.181, 8.955, 16.744], ["N", 5.21, 8.96, 16.743], ["N", 0.743, 6.302, 16.842], ["N", 3.777, 6.286, 16.856], ["N", 5.326, 3.455, 16.3], ["N", 2.301, 3.459, 16.321], ["Ta", 5.44, 1.558, 15.841], ["Ta", 2.41, 1.563, 15.845], ["Ta", 3.879, 15.649, 17.903], ["Ta", 0.838, 15.582, 17.852], ["Ta", 2.319, 13.076, 15.765], ["Ta", 5.339, 13.049, 15.779], ["Ta", 0.681, 9.906, 15.826], ["Ta", 3.7, 9.906, 15.835], ["Ta", 5.272, 7.281, 17.802], ["Ta", 2.247, 7.251, 17.801], ["Ta", 3.817, 4.692, 15.745], ["Ta", 0.794, 4.697, 15.751], ["N", 5.347, 16.422, 19.227], ["N", 2.335, 16.369, 19.31], ["N", 3.805, 13.967, 19.374], ["N", 0.814, 13.972, 19.378], ["N", 2.289, 10.956, 19.126], ["N", 5.308, 10.961, 19.14], ["N", 0.764, 8.079, 19.153], ["N", 3.783, 8.097, 19.121], ["N", 5.339, 5.641, 19.335], ["N", 2.265, 5.655, 19.333], ["N", 3.859, 2.657, 19.282], ["N", 0.778, 2.705, 19.202], ["Ta", 3.839, 0.973, 20.378], ["Ta", 0.784, 0.988, 20.083], ["Ta", 2.289, 14.694, 20.788], ["Ta", 5.334, 14.551, 20.679], ["Ta", 0.789, 12.0, 19.885], ["Ta", 3.788, 12.028, 19.892], ["Ta", 5.305, 9.19, 20.22], ["Ta", 2.306, 9.187, 20.227], ["Ta", 3.804, 6.399, 20.681], ["Ta", 0.796, 6.402, 20.739], ["Ta", 2.35, 3.749, 20.015], ["Ta", 5.319, 3.83, 20.095], ["N", 3.89, 15.792, 21.64], ["N", 0.748, 15.68, 21.652], ["N", 2.286, 12.719, 21.301], ["N", 5.307, 12.688, 21.287], ["N", 0.763, 10.267, 21.349], ["N", 3.78, 10.254, 21.367], ["N", 5.321, 7.495, 21.396], ["N", 2.292, 7.505, 21.408], ["N", 3.816, 4.543, 21.275], ["N", 0.81, 4.441, 21.378], ["N", 2.284, 1.89, 21.366], ["N", 5.44, 1.696, 21.527], ["Ta", 2.262, -0.017, 24.81], ["Ta", 5.37, 16.318, 23.054], ["Ta", 0.707, 13.447, 24.883], ["Ta", 3.768, 13.524, 24.764], ["Ta", 5.265, 10.978, 22.722], ["Ta", 2.242, 11.024, 22.727], ["Ta", 3.724, 8.429, 24.728], ["Ta", 0.718, 8.434, 24.722], ["Ta", 2.345, 5.278, 24.806], ["Ta", 5.4, 5.431, 24.792], ["Ta", 0.984, 2.596, 22.779], ["Ta", 4.121, 2.722, 24.728], ["N", 2.208, 14.735, 24.319], ["N", 5.28, 14.65, 24.015], ["N", 0.738, 11.893, 23.753], ["N", 3.766, 11.921, 23.715], ["N", 5.234, 9.325, 23.784], ["N", 2.213, 9.332, 23.77], ["N", 3.836, 6.542, 24.2], ["N", 0.898, 6.558, 24.148], ["N", 2.461, 3.482, 23.942], ["N", 5.56, 3.685, 23.872], ["N", 0.868, 0.926, 23.777], ["N", 4.106, 0.734, 24.502], ["Al", 2.983, 3.296, 13.293], ["Al", 3.121, 7.465, 13.448], ["Al", 3.06, 11.622, 13.294], ["Al", 2.928, 15.781, 13.473], ["Al", 6.006, 3.298, 13.296], ["Al", 0.096, 7.466, 13.448], ["Al", 0.032, 11.621, 13.294], ["Al", 5.953, 15.782, 13.47], ["Ru", 1.365, 1.246, 13.569], ["Ru", 1.6, 5.383, 13.504], ["Ru", 1.654, 9.568, 13.539], ["Ru", 1.422, 13.704, 13.521], ["Ru", 4.391, 1.245, 13.563], ["Ru", 4.625, 5.386, 13.499], ["Ru", 4.677, 9.567, 13.543], ["Ru", 4.45, 13.703, 13.53], ["Al", 2.97, 1.231, 11.322], ["Al", 3.057, 5.411, 11.295], ["Al", 3.079, 9.554, 11.31], ["Al", 2.994, 13.731, 11.307], ["Al", 5.997, 1.23, 11.324], ["Al", 0.033, 5.411, 11.294], ["Al", 0.053, 9.554, 11.311], ["Al", 6.015, 13.732, 11.304], ["Ru", 1.471, 15.804, 11.344], ["Ru", 1.496, 3.318, 11.284], ["Ru", 1.554, 7.49, 11.332], ["Ru", 1.526, 11.642, 11.284], ["Ru", 4.495, 15.804, 11.344], ["Ru", 4.522, 3.318, 11.283], ["Ru", 4.579, 7.49, 11.331], ["Ru", 4.551, 11.642, 11.283], ["Al", 3.007, 15.804, 9.217], ["Al", 3.018, 3.326, 9.19], ["Al", 3.042, 7.488, 9.211], ["Al", 3.03, 11.647, 9.19], ["Al", 6.031, 15.804, 9.217], ["Al", -0.006, 3.326, 9.19], ["Al", 0.018, 7.487, 9.211], ["Al", 0.005, 11.647, 9.19], ["Ru", 1.501, 13.729, 9.203], ["Ru", 1.492, 1.244, 9.208], ["Ru", 1.524, 5.41, 9.2], ["Ru", 1.532, 9.565, 9.203], ["Ru", 4.525, 13.729, 9.202], ["Ru", 4.518, 1.245, 9.209], ["Ru", 4.549, 5.41, 9.2], ["Ru", 4.557, 9.565, 9.203], ["Ru", 4.482, 4.498, 26.917], ["Ru", 4.801, 8.742, 26.994], ["Ru", 4.754, 12.997, 27.0], ["Ru", 4.52, 0.541, 26.803], ["Ru", 1.497, 4.642, 27.045], ["Ru", 1.778, 8.757, 27.001], ["Ru", 1.722, 12.941, 27.09], ["Ru", 1.518, 0.444, 27.109], ["Al", 0.132, 6.698, 27.272], ["Al", 0.197, 10.865, 27.087], ["Al", 0.065, 15.086, 27.249], ["Al", 0.041, 2.523, 27.181], ["Al", 3.185, 6.686, 27.25], ["Al", 3.248, 10.868, 27.08], ["Al", 3.141, 15.052, 27.284], ["Al", 2.99, 2.499, 27.325], ["Ru", 4.65, 6.676, 29.262], ["Ru", 4.693, 10.851, 29.197], ["Ru", 4.644, 15.028, 29.272], ["Ru", 4.614, 2.53, 29.253], ["Ru", 1.637, 6.689, 29.263], ["Ru", 1.663, 10.846, 29.21], ["Ru", 1.614, 15.01, 29.267], ["Ru", 1.554, 2.535, 29.304], ["Al", 0.161, 8.779, 29.237], ["Al", 0.13, 12.927, 29.259], ["Al", 0.028, 0.461, 29.257], ["Al", 0.054, 4.611, 29.255], ["Al", 3.192, 8.784, 29.235], ["Al", 3.189, 12.921, 29.278], ["Al", 3.132, 0.462, 29.202], ["Al", 3.106, 4.604, 29.251], ["Ru", 4.667, 8.77, 31.348], ["Ru", 4.664, 12.926, 31.363], ["Ru", 4.623, 0.445, 31.366], ["Ru", 4.633, 4.609, 31.361], ["Ru", 1.642, 8.773, 31.35], ["Ru", 1.632, 12.92, 31.357], ["Ru", 1.612, 0.451, 31.341], ["Ru", 1.609, 4.608, 31.357], ["Al", 0.126, 10.845, 31.338], ["Al", 0.111, 15.007, 31.373], ["Al", 0.076, 2.527, 31.392], ["Al", 0.116, 6.692, 31.366], ["Al", 3.156, 10.847, 31.337], ["Al", 3.129, 15.002, 31.368], ["Al", 3.13, 2.529, 31.372], ["Al", 3.135, 6.692, 31.37]]}, "run_times": ["r²SCAN relaxation of a bulk crystal, in our DFT code (2 atoms): 8 s on 16 vCPUs (AMD EPYC).", "r²SCAN relaxation of a bulk crystal, in our DFT code (2 atoms): 6 s on 8 vCPUs (AMD EPYC).", "r²SCAN relaxation of the bulk crystals on their common plane lattice, in our DFT code (2 atoms): 98 s on 16 vCPUs (AMD EPYC).", "search for the stack's forms with the learned potentials PET-MAD-XS and PET-MAD, 2 runs (244 atoms): 1,361 to 2,067 s each on 16 vCPUs (AMD EPYC).", "r²SCAN relaxation of the stack, in our DFT code, 7 runs (240 to 244 atoms): 64 to 212 s each on one H200.", "r²SCAN single point of a strained bulk crystal, in our DFT code (2 atoms): 46 s on 16 vCPUs (AMD EPYC).", "r²SCAN relaxation of the stack, in our DFT code, which ended unfinished, 2 runs (244 atoms): 365 to 414 s each on one H100.", "r²SCAN relaxation of the stack, in our DFT code, 13 runs (244 atoms): 42 to 300 s each on one H100.", "r²SCAN single point, in our DFT code, 5 runs (80 to 244 atoms): 93 to 412 s each on one H100.", "r²SCAN single point, in our DFT code (244 atoms): 290 s on one H200.", "r²SCAN relaxation of one of the parted halves, in our DFT code, 6 runs (80 to 164 atoms): 11 to 93 s each on one H100.", "r²SCAN single point, in our DFT code, in which at least one calculation stopped for want of memory (80 atoms): 4,050 s on 16 vCPUs (Intel Xeon).", "PBEsol relaxation of a bulk crystal, in our DFT code (2 atoms): 12 s on 16 vCPUs (AMD EPYC).", "PBEsol single point, in our DFT code, 5 runs (80 to 244 atoms): 17 to 60 s each on one H100.", "RPBE relaxation of a bulk crystal, in our DFT code (2 atoms): 10 s on 16 vCPUs (AMD EPYC).", "RPBE single point, in our DFT code, 5 runs (80 to 244 atoms): 19 to 75 s each on one H100.", "r²SCAN single point, in our DFT code (80 atoms): 1,921 s on 16 vCPUs (AMD EPYC).", "r²SCAN transmission in our DFT code, 4 runs (404 atoms): 214 to 1,287 s each on one H100.", "PBEsol transmission in our DFT code, 2 runs (404 atoms): 198 to 1,147 s each on one H100.", "LAK transmission in our DFT code, 2 runs (404 atoms): 261 to 1,991 s each on one H100.", "r²SCAN transmission in our DFT code (404 atoms): 216 s on one H200.", "PBEsol single point, in our DFT code (244 atoms): 53 s on one H200.", "RPBE single point, in our DFT code (244 atoms): 61 s on one H200."]}